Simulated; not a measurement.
{"formula": "Ca5Co2Sc2O12", "space_group": "C2", "property": "electric field gradients and quadrupole couplings", "method": {"name": "r²SCAN+U (U = 2.3 eV on Co)", "program": "dft", "known_error": "In our tests on 74 crystals, none a known magnet or with a U, 83 quadrupole couplings lay typically 10% from the measured ones, but small ones can be far off, and in four salts with nearly degenerate d orbitals Fe's Mössbauer splittings were mostly 1.6 to 3 times too large."}, "notes": ["The gradients are for atoms at rest. Vzz is the tensor's principal value of largest size. A coupling is the size of eQVzz/h, for the isotope's tabulated quadrupole moment Q (Stone, IAEA, INDC(NDS)-0833, 2021). A site's number counts its element's sites in the structure's order.", "The gradients are those of the magnetic state, whose order, uneven filling of the orbitals or slight distortion can give a site a gradient or an asymmetry that the structure's symmetry forbids. Where it makes a site's atoms differ, the largest is given. An NQR line leaves out the hyperfine field of that order, which would split it.", "The remaining notes are on the crystal's structure and ground state.", "In our tests on oxides, the gap in r²SCAN with a U missed measured ones by 0.5 eV on average, and was about as often too wide as too narrow.", "r²SCAN+U can choose the wrong magnetic order, or give one to a crystal that really has none."], "caution": "Some of these results are doubtful; see the notes after them.", "values": {"sites": {"Ca1": {"Vzz_1e21_V_per_m2": 2.42, "asymmetry": 0.39, "isotope": "43Ca", "quadrupole_coupling_size_MHz": 2.39, "highest_NQR_line_MHz": 0.505}, "Ca2": {"Vzz_1e21_V_per_m2": 2.5, "asymmetry": 0.78, "isotope": "43Ca", "quadrupole_coupling_size_MHz": 2.47, "highest_NQR_line_MHz": 0.494}, "Ca3": {"Vzz_1e21_V_per_m2": -2.36, "asymmetry": 0.54, "isotope": "43Ca", "quadrupole_coupling_size_MHz": 2.33, "highest_NQR_line_MHz": 0.485}, "Co": {"Vzz_1e21_V_per_m2": 12.9, "asymmetry": 0.94, "isotope": "59Co", "quadrupole_coupling_size_MHz": 131, "highest_NQR_line_MHz": 25.4}, "Sc1": {"Vzz_1e21_V_per_m2": -6.28, "asymmetry": 0.39, "Vzz_axis": "at 47° to its shortest bond (to O)", "isotope": "45Sc", "quadrupole_coupling_size_MHz": 33.4, "highest_NQR_line_MHz": 7.04}, "Sc2": {"Vzz_1e21_V_per_m2": -7.78, "asymmetry": 0.14, "Vzz_axis": "at 38° to its shortest bond (to O)", "isotope": "45Sc", "quadrupole_coupling_size_MHz": 41.4, "highest_NQR_line_MHz": 8.85}, "O1": {"Vzz_1e21_V_per_m2": 9.38, "asymmetry": 0.17, "isotope": "17O", "quadrupole_coupling_size_MHz": 5.81, "highest_NQR_line_MHz": 1.73}, "O2": {"Vzz_1e21_V_per_m2": 9.95, "asymmetry": 0.24, "isotope": "17O", "quadrupole_coupling_size_MHz": 6.16, "highest_NQR_line_MHz": 1.83}, "O3": {"Vzz_1e21_V_per_m2": 10.4, "asymmetry": 0.22, "isotope": "17O", "quadrupole_coupling_size_MHz": 6.43, "highest_NQR_line_MHz": 1.91}, "O4": {"Vzz_1e21_V_per_m2": 8.39, "asymmetry": 0.05, "isotope": "17O", "quadrupole_coupling_size_MHz": 5.19, "highest_NQR_line_MHz": 1.56}, "O5": {"Vzz_1e21_V_per_m2": 9.59, "asymmetry": 0.18, "isotope": "17O", "quadrupole_coupling_size_MHz": 5.94, "highest_NQR_line_MHz": 1.77}, "O6": {"Vzz_1e21_V_per_m2": 8.83, "asymmetry": 0.32, "isotope": "17O", "quadrupole_coupling_size_MHz": 5.47, "highest_NQR_line_MHz": 1.61}}}, "structure": {"cell": {"a": 8.919, "b": 9.093, "c": 6.329, "beta": 94.89}, "sites": [["Ca", "2a", 0, 0, 0], ["Ca", "4c", 0.1826, 0.544, 0.6267], ["Ca", "4c", 0.1895, 0.6835, 0.1394], ["Co", "4c", 0.25, 0.3626, 0.2457], ["Sc", "2a", 0, 0.362, 0], ["Sc", "2b", 0, 0.874, 0.5], ["O", "4c", 0.0646, 0.7667, 0.7968], ["O", "4c", 0.0711, 0.4726, 0.2812], ["O", "4c", 0.1334, 0.0262, 0.6765], ["O", "4c", 0.1393, 0.197, 0.1443], ["O", "4c", 0.2144, 0.8009, 0.4672], ["O", "4c", 0.2251, 0.4279, 0.9559]], "relaxed_in": "r²SCAN+U (U = 2.3 eV on Co)", "starting_structure": "a calculated one from the Materials Project"}, "ground_state": {"method": "r²SCAN+U", "program": "dft", "energy_above_hull_meV_per_atom": 71, "magnetic_order": "antiferromagnetic", "kind_of_order_is_decided_in_this_method": false}, "notes_on_the_results": {"notes": ["Where the asymmetry is near 1, Vzz's sign and axis say little.", "The remaining notes are on the crystal's structure and ground state.", "The crystal's relaxation began in space group P2 with 42 atoms in the primitive cell, and ended within 0.03 Å of the higher symmetry of space group C2.", "The magnetic order is undecided, since the lowest states are too close to rank with confidence.", "The gap depends on the order: in r²SCAN+U and on the same k-points, another state, with a net moment of 1.0 μB per formula unit, has a gap that is 0.08 eV narrower.", "The electrons with a U may settle in several states, and this is the lowest that a search found in this cell."]}, "run_times": {"this_property": ["r²SCAN+U single point with electric field gradients (42 atoms, 72 k-points, spin-polarised): 78 s on 16 vCPUs (AMD EPYC)."]}}